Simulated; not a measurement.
{"formula": "SnGe2F6", "space_group": "C2/c", "property": "spin–orbit splittings at the band edges", "method": {"name": "r²SCAN with spin–orbit coupling", "program": "dft", "known_error": "In our tests on 11 semiconductors with no atom heavier than tellurium, r²SCAN's split-off energies were typically 5% under the measured ones (in Carrier and Wei, arXiv:cond-mat/0403409), while its gaps are usually too narrow, and its spin splittings have had only one test against measurement (Sakano et al., arXiv:1205.3005)."}, "notes": ["The bands, and so the gap, were made self-consistent with spin–orbit coupling, with no atom moved.", "The crystal has an inversion, which with time reversal keeps every level twofold, so no band's spins are split.", "Coordinates of k are in the reciprocal axes of the conventional cell.", "The remaining notes are on the crystal's structure and ground state.", "The gap of a halide in r²SCAN+rVV10 is typically 25 to 35% too narrow, by our tests."], "caution": "The crystal's structure or ground state is in some doubt; see the notes after the results.", "structure": {"cell": {"a": 10.652, "b": 9.67, "c": 7.577, "beta": 132.75}, "sites": [["Sn", "4e", 0, 0.1089, 0.25], ["Ge", "8f", 0.1555, 0.3749, 0.0901], ["F", "8f", 0.1058, 0.0701, 0.7139], ["F", "8f", 0.2062, 0.4032, 0.3788], ["F", "8f", 0.2293, 0.1965, 0.183]], "relaxed_in": "r²SCAN+rVV10", "starting_structure": "a calculated one from the Alexandria database"}, "values": {"r²SCAN_gap_without_the_coupling_eV": 3.9, "r²SCAN_gap_with_the_coupling_eV": 3.88, "valence_top_at": "near k = (0.42, 0, 0.08)", "conduction_bottom_at": "near k = (0.08, 0, −0.52)", "valence_spin_splitting_meV": 0, "valence_spin_splitting_coefficient_α_eV_Å": 0, "conduction_spin_splitting_meV": 0, "conduction_spin_splitting_coefficient_α_eV_Å": 0}, "ground_state": {"method": "r²SCAN+rVV10", "program": "dft", "energy_above_hull_meV_per_atom": 81, "magnetic_order": "none"}, "notes_on_the_results": {"notes": ["Without the coupling, neither edge is a threefold level that lies clear of the other bands, so no split-off energy is given.", "The remaining notes are on the crystal's structure and ground state.", "Started from a learned potential's guess instead, DFT relaxes the crystal into another form, with space group C2/c and 17.38 Å³ per atom, which is 10 meV per atom lower, and which the energy above the hull doesn't count."]}, "run_times": {"this_property": ["r²SCAN single point (18 atoms, 32 k-points): 13 s on 4 vCPUs (AMD EPYC).", "r²SCAN single point (18 atoms, 144 k-points): 8 s on 16 vCPUs (AMD EPYC).", "r²SCAN single point with band energies (18 atoms, 32 k-points, bands at 77 k-points): 12 s on 16 vCPUs (AMD EPYC).", "r²SCAN single point with band energies, 2 runs (18 atoms, 32 k-points): 17 s (bands at 25 k-points) and 17 s (bands at 20 k-points) on 4 vCPUs (AMD EPYC).", "r²SCAN+SOC single point with band energies (18 atoms, 32 k-points, with a search for the band edges over many further k-points): 20 s on 16 vCPUs (AMD EPYC).", "Together these used 14 vCPU-minutes."]}}